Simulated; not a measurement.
{"formula": "Ag9Zn2Sn", "space_group": "P4/mmm", "property": "plasma frequency and Fermi velocity", "method": {"name": "r²SCAN", "program": "The DFT code and BoltzTraP2 26.3.1", "known_error": "In our tests on 28 metals, its plasma frequencies missed the measured ones by 13% in the median and were mostly too high, most of all in the magnets Fe and FeSn, at 1.7 and 2.6 times the measured."}, "notes": ["BoltzTraP2 interpolated the bands from 4416 irreducible k-points. The sums over the Fermi surface are at 300 K, without spin–orbit coupling. The plasma frequency is Drude's, unscreened. All electrons are taken to have one mean free path λ, which isn't calculated. Correlations that make electrons heavier are left out.", "The remaining notes are on the crystal's structure and ground state.", "r²SCAN puts grey tin, the reference for Sn, about 0.1 eV per atom too far below white tin, the metal (against the real difference in Mehl et al., arXiv:2010.07168). So a metal's formation energy can be about 0.1 eV too high for each Sn atom, as our fit to measured intermetallics also finds, with a wide scatter. That changes its energy above the hull only where elemental Sn is a competing phase."], "values": {"plasma_frequency_eV": 6.6, "rms_fermi_velocity_1e5_m_per_s": 10.4, "resistivity_times_mean_free_path_1e-16_ohm_m2": 12.4, "lowest_plasma_frequency_eV": 5.14, "highest_plasma_frequency_eV": 7.23, "resistivity_times_mean_free_path_along_best_axis_1e-16_ohm_m2": 10.7, "resistivity_times_mean_free_path_along_worst_axis_1e-16_ohm_m2": 18.3}, "structure": {"cell": {"a": 4.161, "c": 11.964}, "sites": [["Ag", "1a", 0, 0, 0], ["Ag", "2e", 0, 0.5, 0.5], ["Ag", "2g", 0, 0, 0.3397], ["Ag", "4i", 0, 0.5, 0.1786], ["Zn", "2h", 0.5, 0.5, 0.3393], ["Sn", "1c", 0.5, 0.5, 0]], "relaxed_in": "r²SCAN", "starting_structure": "a calculated one from the Alexandria database"}, "ground_state": {"method": "r²SCAN", "program": "dft", "energy_above_hull_meV_per_atom": 30, "magnetic_order": "none"}, "notes_on_the_results": {"notes": ["The plasma frequency is 7.23 eV in the ab plane and 5.14 along c, with a root mean square of 6.60. On their own k-mesh, these sums have 0.26 states per eV and atom at the Fermi level.", "The resistivity times λ is 10.7 × 10⁻¹⁶ Ω m² in the ab plane and 18.3 along c, with a harmonic mean of 12.4."]}, "run_times": {"this_property": ["r²SCAN single point with band energies (12 atoms, 256 k-points, bands at 50 k-points): 36 s on 4 vCPUs (Intel Xeon).", "r²SCAN single point with band energies, 17 runs (12 atoms, 256 k-points): from 10 s (bands at 105 k-points) to 65 s (bands at 736 k-points) on 16 vCPUs, summing to 8.2 min.", "BoltzTraP2, band interpolation and Boltzmann transport, 5 runs (12 atoms, 8 bands): from 16 s (50 irreducible k-points) to 30 s (1,632 irreducible k-points) on 4 vCPUs (Intel Xeon), summing to 96 s.", "BoltzTraP2, band interpolation and Boltzmann transport (12 atoms, 8 bands, 4,416 irreducible k-points): 2.5 min on 32 vCPUs (AMD EPYC).", "Together these used 3.6 vCPU-hours."]}}